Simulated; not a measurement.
{"step": "cyclo[CH2CH2CH2CH2CH2CH]* → cyclo[CH2CH2CH2CH2CHCH]* + H*", "face": "Pt(111)", "about": "Part of a network of reactions for the thermal atomic layer deposition of Pt on itself. The slab was cut from the crystal at rev-vdW-DF2's lattice (a = 3.954 Å), and is 6.8 Å thick, with its lowest 50% of atoms held. In rev-vdW-DF2's tests of this slab with Cl, CO and an adatom, a finer k-mesh than the energies' moved an energy of adsorption by up to 0.02 eV (1.5%), a wider cell (where the site was the same) by 0.03 eV (1.7%), and more held layers by 0.04 eV (2.7%), where the percentages are of those energies' mean size.", "method": "Plane-wave PAW DFT in our DFT code. rev-vdW-DF2 made the structures and vibrations, from starts that learned potentials proposed, and r²SCAN+rVV10, optB88-vdW and RPBE are single points on those structures. optB88-vdW is close kin to rev-vdW-DF2, so their agreement shows little, and RPBE has no dispersion, so it binds large fragments too weakly. A star marks what is adsorbed. Each fragment is alone in its cell on a clean face, where a film that grows is crowded and rough. Energies are electronic, with no zero-point energy unless they say so. The slab is Pt76, with its lowest 38 atoms held, in a cell of 1.29 nm² by 25 Å, with a dipole correction. Its k-mesh is 2×2 shifted for structures and 3×3 shifted for energies, which are extrapolated from a Gaussian smearing of 0.2 eV. Each energy had a search for lower electronic states. rev-vdW-DF2's also tested for a magnet, and the other methods have spin only where it found one. Wavenumbers are with the slab held still, so by the reduced mass the stretch of a bond to one of its atoms is too low, by up to about half where that atom is much the lighter. Reactants and products are each at their lowest found, and apart, from runs that aren't among those timed here. Atoms count as bonded within 1.22 times the sum of their covalent radii plus 0.1 Å, and hollows of different stacking aren't told apart.", "search": "The learned potential PET-MAD began 18 scans and 40 guesses with the bonds half made, and refined the lowest, which it also tried at 24 other places. Another learned potential climbed from 32 copies of the lowest tops. DFT tried 4 of the lowest paths, and a lower one may exist. Moves between sites and conformers are taken to be faster than the step. One calculator jumped between all these structures, which is the likely cause of any warning on its trajectory's energy.", "known_errors": ["Against 15 barriers of small molecules on Ru, Rh, Ir and NiAl, derived from measurements (three are those of functionals that match molecular beams, one of them RPBE), the mean absolute error was 0.41 eV (46% of the mean size) in rev-vdW-DF2, 0.50 (55%) in r²SCAN+rVV10, 0.35 (39%) in optB88-vdW and 0.16 (18%) in RPBE. On average rev-vdW-DF2 put the 7 from the gas 0.56 eV (77%) too low, the 5 splittings on the surface 0.29 eV (31%) too low and the 3 recombinations 0.28 eV (22%) too high. In rev-vdW-DF2, 29 differences between them of over 0.2 eV (0.87 on average) were 58% off, and 86% had the right sign. So rev-vdW-DF2 missed our pass mark (0.2 eV and 25%, with differences under 50% off and 85% right in sign). RPBE met it. Trends between faces are barely tested. No measured case had a halogen, a precursor or a large ligand, or was on Mo or a silicide.", "A random 162 steps were searched again on PET-MAD alone, about three times as hard and from another seed. In rev-vdW-DF2 its top was over 0.1 eV lower (about 14% of a typical barrier) in 24, and that much higher in 11. Only 10 of the lower ones were converged saddles that lead to the products, and those were at most 0.5 eV lower.", "As a test of the program alone, VASP made r²SCAN+rVV10 single points on the same structures for 1099 steps of smaller fragments without spin. Its barriers differed from our DFT code's by a mean 0.004 eV (0.6% of their mean size), and by at most 0.03."], "outcome": "The top is a saddle that was converged on DFT's forces, with a negative curvature along its mode. DFT relaxations from its two sides gave the structures before and after it. Those could stop at 0.05 eV/Å, so either may be a shelf and no true minimum.", "top_above_the_reactants_eV": {"rev-vdW-DF2": 0.76, "r²SCAN+rVV10": 0.73, "optB88-vdW": 0.87, "RPBE": 0.66, "range": "0.21 eV, 28% of their mean size (0.14 eV without RPBE)"}, "reaction_energy_eV": {"rev-vdW-DF2": -0.14, "r²SCAN+rVV10": -0.26, "optB88-vdW": -0.04, "RPBE": -0.14, "range": "0.22 eV, 152% of their mean size (0.22 eV without RPBE)", "signs": "agree"}, "rates": {"about": "By transition-state theory, at kT/h over the highest in free energy of the top and the two sides, with no tunnelling, diffusion or count of equivalent paths. Where two fragments meet, a constant is per site, and is to be multiplied by both coverages. The adsorbate's atoms vibrate harmonically on a rigid slab, with imaginary modes and those under 50 cm⁻¹ raised to that, which understates the entropy of what is loosely bound.", "°C": [200, 300, 400], "forward": {"rev-vdW-DF2_zero_point_change_to_the_top_eV": -0.07, "rev-vdW-DF2_prefactor_over_the_top_at_300_°C_per_s": "7.3e+12", "log10_rate_constant_per_s": {"rev-vdW-DF2": [5.5, 6.9, 7.8], "r²SCAN+rVV10": [5.8, 7.1, 8.0], "optB88-vdW": [4.3, 5.8, 6.9], "RPBE": [6.5, 7.7, 8.5], "range": [2.2, 1.9, 1.6], "range_without_RPBE": [1.5, 1.3, 1.1]}}, "backward": {"rev-vdW-DF2_zero_point_change_to_the_top_eV": 0.03, "rev-vdW-DF2_prefactor_over_the_top_at_300_°C_per_s": "4.5e+12", "log10_rate_constant_per_s": {"rev-vdW-DF2": [2.7, 4.5, 5.7], "r²SCAN+rVV10": [1.7, 3.7, 5.0], "optB88-vdW": [2.6, 4.4, 5.6], "RPBE": [3.7, 5.3, 6.4], "range": [2.0, 1.6, 1.4], "range_without_RPBE": [1.0, 0.8, 0.7]}}}, "in_rev-vdW-DF2": {"apart": {"cyclo[CH2CH2CH2CH2CH2CH]*": "C to 1 Pt", "cyclo[CH2CH2CH2CH2CHCH]*": "C to 1 Pt (×2)", "H*": "H to 3 Pt"}, "along_the_path": {"before": {"eV_against_the_top_on_the_structures_mesh": -0.69, "parting_C15–H17_Å": 1.11, "bonded": "C to 1 Pt"}, "top": {"eV_against_the_top_on_the_structures_mesh": 0.0, "parting_C15–H17_Å": 1.61, "bonded": "C to 1 Pt (×2); H to 1 Pt"}, "after": {"eV_against_the_top_on_the_structures_mesh": -0.67, "parting_C15–H17_Å": 2.85, "bonded": "C to 1 Pt (×2); H to 3 Pt"}}, "at_the_top": {"bonds_to_the_slab_Å": {"C1–Pt(s)": [2.08], "C15–Pt(s)": [2.27], "H17–Pt(s)": [1.59]}, "own_bonds_Å": {"C1–C3": 1.52, "C3–C6": 1.55, "C6–C9": 1.53, "C9–C12": 1.54, "C1–C15": 1.5, "C12–C15": 1.53}, "bader_charge_e": 0.25, "bader_charges_e": {"C1": -0.03, "C3": 0.04, "C6": 0.04, "C9": 0.04, "C12": 0.04, "C15": -0.07}, "work_function_eV": {"clean": 5.95, "with_it": 4.89}, "d_band_centre_of_the_bonded_atoms_when_clean_eV": -2.18, "largest_move_of_a_slab_atom_Å": 0.17, "wavenumbers_cm-1": "751i 43 81 93 165 200 245 282 307 341 450 466 582 650 795 815 844 872 899 929 976 1018 1037 1042 1056 1062 1152 1162 1215 1224 1250 1286 1293 1307 1309 1327 1426 1429 1432 1442 2108 2888 2918 2923 2928 2931 2936 2970 2975 2983 2987", "structure_Å": "C1 0.00 0.00 2.14; H2 1.09 0.08 2.33; C3 -0.62 -0.95 3.16; H4 -1.71 -1.04 3.00; H5 -0.19 -1.96 3.07; C6 -0.33 -0.36 4.56; H7 0.76 -0.41 4.75; H8 -0.80 -1.00 5.33; C9 -0.81 1.08 4.71; H10 -1.91 1.11 4.66; H11 -0.52 1.49 5.69; C12 -0.25 2.01 3.61; H13 0.85 2.10 3.70; H14 -0.68 3.02 3.70; C15 -0.63 1.36 2.27; H16 -1.73 1.30 2.22; H17 0.10 2.62 1.59; Pt(s) -0.11 -0.62 0.16; Pt(s) -0.44 2.16 0.17"}}, "run_times": ["a search for a fragment's poses with the learned potential PET-MAD (93 atoms): 494 s on 16 vCPUs (AMD EPYC).", "a search for a step's saddles with the learned potential PET-MAD (93 atoms): 1,475 s on 16 vCPUs (AMD EPYC).", "rev-vdW-DF2 search for a saddle and its ends in our DFT code, with the learned potential PET-MAD choosing the steps, 2 runs (93 atoms): 1,427 to 2,104 s each on 16 vCPUs (AMD EPYC, Intel Xeon).", "rev-vdW-DF2 relaxation of a slab in our DFT code (76 atoms): 85 s on 16 vCPUs (Intel Xeon).", "rev-vdW-DF2 single point on a slab in our DFT code, with a search for lower electronic states, 3 runs (76 to 93 atoms): 26 to 1,001 s each on 16 vCPUs (AMD EPYC, Intel Xeon).", "r²SCAN+rVV10 single point on a slab in our DFT code, with a search for lower electronic states, 2 runs (76 to 93 atoms): 201 to 255 s each on 16 vCPUs (AMD EPYC).", "optB88-vdW single point on a slab in our DFT code, with a search for lower electronic states, 2 runs (76 to 93 atoms): 88 to 106 s each on 16 vCPUs (AMD EPYC).", "RPBE single point on a slab in our DFT code, with a search for lower electronic states, 2 runs (76 to 93 atoms): 88 to 183 s each on 16 vCPUs (Intel Xeon).", "searches for saddles and their ends with a learned potential, and not DFT (93 atoms): 6 s on one shared H100.", "rev-vdW-DF2 force constants of an adsorbate by finite differences in our DFT code, 3 runs (93 atoms): 643 to 1,455 s each on 16 vCPUs (AMD EPYC, Intel Xeon)."]}